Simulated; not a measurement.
{"formula": "GeSb4Se7", "space_group": "P-3m1", "property": "lattice thermal conductivity", "of": {"temperature_K": 300}, "method": {"name": "harmonic phonons by finite displacements in r²SCAN+rVV10", "program": "Our DFT code for the forces and phonopy 4.13 for the interpolation, with our own scripts for the force constants and sums", "known_error": "In our tests of r²SCAN, 11 of 136 crystals with a measured structure had an imaginary mode, and in 7 crystals whose lowest mode was at 20i to 73i cm⁻¹, VASP's lay within 9 cm⁻¹ of it."}, "notes": ["The values leave out spin–orbit coupling.", "The remaining notes are on the crystal's structure and ground state.", "The ground state's two gaps alone don't show whether spin–orbit coupling has inverted the bands."], "caution": "Some of these results are doubtful; see the notes after them.", "values": {"conductivity_W_per_m_K": null}, "structure": {"cell": {"a": 4.017, "c": 22.573}, "sites": [["Ge", "1a", 0, 0, 0], ["Sb", "2d", "1/3", "2/3", 0.1544], ["Sb", "2d", "1/3", "2/3", 0.4166], ["Se", "1b", 0, 0, 0.5], ["Se", "2c", 0, 0, 0.2228], ["Se", "2d", "1/3", "2/3", 0.6521], ["Se", "2d", "1/3", "2/3", 0.9298]], "relaxed_in": "r²SCAN+rVV10", "starting_structure": "a calculated one from the Alexandria database"}, "ground_state": {"method": "r²SCAN+rVV10", "program": "our DFT code", "energy_above_hull_meV_per_atom": 25, "magnetic_order": "none"}, "notes_on_the_results": {"notes": ["No conductivity was calculated, since the Boltzmann equation needs every phonon to be real.", "With so small a gap the electrons are smeared by 0.15 eV, as a metal's are, which can put some of them across it.", "There are imaginary modes at 4 of the 4 wavevectors that were calculated. The lowest calculated mode is 34i cm⁻¹ at M. It has 49% of its kinetic energy on Ge, 35% on Sb and 16% on Se. Ge moves furthest. So the crystal would distort at 0 K, unless zero-point motion prevents it. Heat can make such a structure stable, which harmonic phonons can't show.", "The remaining notes are on the crystal's structure and ground state.", "In r²SCAN+rVV10, a gap as narrow as this crystal's is often half the real one, or less."]}, "run_times": {"this_property": ["Our DFT code, r²SCAN+rVV10 single point, 48 runs: from 10 s (12 atoms, 288 k-points) to 3.5 min (24 atoms, 144 k-points) on 16 vCPUs (AMD EPYC), summing to 67 min.", "phonopy, phonon spectrum and thermal properties from given force constants (12 atoms): 2 s on 4 vCPUs (Intel Xeon).", "phonopy, phonon density of states from given force constants (12 atoms): 1 s on 4 vCPUs (Intel Xeon).", "Together these used 18 vCPU-hours."]}}